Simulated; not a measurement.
{"formula": "Ti2Cu", "space_group": "I4/mmm", "property": "surface energy and work function", "of": {"face": "(0 0 1)", "terminations": ["Cu, with Ti at 1.72 Å beneath it as cut", "Ti, with Ti at 1.89 Å beneath it as cut"]}, "method": {"name": "r²SCAN on a slab", "program": "dft", "known_error": "In our r²SCAN tests, work functions were 0.2 eV too low on average and up to 0.7 (37 faces of 16 crystals), and five elements' mean surface energies within 21% of measurement; compounds' are untested."}, "notes": ["The surface stress is rough: in our test on one face of a metal, it went from 0.8 to 1.9 N/m with the mesh and the thickness.", "The cut breaks 46.8 Ti–Cu (2.69 Å) and 11.7 Ti–Ti (3.45 Å) bonds per nm², for the two new faces together.", "The slab's two sides differ, so its energy and stress are their means, and any pair of numbers is in the order of the terminations.", "The slab is bare and stoichiometric. A learned potential (PET-OMat) chose its cut and starting positions, from which r²SCAN relaxed it, with its middle held. A reconstruction may have been missed, and no other thickness was tried."], "structure": {"cell": {"a": 2.922, "c": 10.681}, "sites": [["Ti", "4e", 0, 0, 0.3387], ["Cu", "2a", 0, 0, 0]], "relaxed_in": "r²SCAN", "starting_structure": "a calculated one from the Materials Project", "slab": {"atoms": 9, "thickness_A": 16.0, "surface_cell": {"a": 2.92, "b": 2.92, "gamma": 90.0}}}, "values": {"mean_surface_energy_J_per_m2": 1.93, "work_function_eV": [4.21, 3.86], "mean_tensile_surface_stress_averaged_over_directions_N_per_m": 1.7, "outer_atoms_move_out_from_slab_middle_A": [{"Cu": -0.08}, {"Ti": -0.09}]}, "ground_state": {"method": "r²SCAN", "program": "dft", "energy_above_hull_meV_per_atom": 0, "magnetic_order": "none"}, "run_times": {"this_property": ["The learned potential PET-OMat, first guess at the structure, which DFT may not use (3 atoms): 9 s on 4 vCPUs (AMD EPYC).", "The learned potential PET-OMat, screening and relaxations of candidate slabs, 3 runs (at most 112 atoms): from 30 s (1 face) to 2.0 min (13 faces) on 16 vCPUs (AMD EPYC), summing to 3.1 min.", "r²SCAN relaxation in a fixed cell (9 atoms, 169 k-points, cell with vacuum, 4 steps): 2.3 min on 4 vCPUs (AMD EPYC).", "r²SCAN relaxation in a fixed cell, 3 runs (cell with vacuum): from 5.2 min (18 atoms, 91 k-points, 5 steps) to 15 min (36 atoms, 52 k-points, 8 steps) on 16 vCPUs (AMD EPYC), summing to 26 min.", "r²SCAN single point, 5 runs: from 21 s (3 atoms, 4,693 k-points) to 74 s (6 atoms, 2,185 k-points) on 4 vCPUs, summing to 4.1 min.", "r²SCAN single point, 3 runs (cell with vacuum): from 2.0 min (36 atoms, 95 k-points) to 2.9 min (18 atoms, 190 k-points) on 16 vCPUs, summing to 7.0 min.", "Together these used 9.9 vCPU-hours.", "These runs were for 4 cuts of its faces together."]}}